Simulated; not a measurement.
{"formula": "BiFe2InO6", "space_group": "R3", "property": "magnetocrystalline anisotropy and orbital moments", "method": {"name": "r²SCAN with spin–orbit coupling, in the projected form, by second variation, without the spins' canting", "program": "dft", "known_error": "On insulators with first-row d³ or high-spin d⁵ ions in our tests, it missed the measured anisotropy by up to 0.35 meV per magnetic atom. On eight of those in the DFT code, second variation missed by up to 0.13 meV, which was half of that crystal's measured value, and gave the wrong sign for one with a tiny anisotropy. r²SCAN has no unique form for spins that can tilt. On 60 random magnets with small cells, in the DFT code but with older PAW data and coarser k-meshes, the spin–orbit part in its multicollinear form, which we trust less, differed from the projected form's by a median of 21%, and had the other sign for 6."}, "notes": ["With so heavy an element, second variation can be a third off a self-consistent result.", "The anisotropy is for 0 K, and includes the dipolar energy. We haven't tested the orbital moments against measurements.", "The remaining notes are on the crystal's structure and ground state.", "In our tests on oxides, the gap in r²SCAN with a U missed measured ones by 0.5 eV on average, and was about as often too wide as too narrow.", "r²SCAN+U can choose the wrong magnetic order, or give one to a crystal that really has none."], "caution": "Some of these results are doubtful; see the notes after them.", "structure": {"cell": {"a": 5.43, "c": 13.953}, "sites": [["Bi", "3a", 0, 0, 0], ["Fe", "3a", 0, 0, 0.2253], ["Fe", "3a", 0, 0, 0.7244], ["In", "3a", 0, 0, 0.5081], ["O", "9b", 0.0527, 0.7023, 0.7912], ["O", "9b", 0.0933, 0.3506, 0.2917]], "relaxed_in": "r²SCAN+U (U = 2.5 eV on Fe)", "starting_structure": "a calculated one from the Alexandria database"}, "values": {"anisotropy_constant_MJ_per_m3": -0.28, "anisotropy_energy_meV_per_magnetic_atom": -0.1, "easy_plane_at_right_angles_to": "c", "direction_is_clear_of_the_known_error": false, "orbital_moments_μB": {"spins along c": {"Fe1": 0.017, "Fe2": 0.018}, "spins along a": {"Fe1": 0.017, "Fe2": 0.018}}}, "ground_state": {"method": "r²SCAN+U", "program": "dft", "energy_above_hull_meV_per_atom": 52, "magnetic_order": "ferrimagnetic"}, "notes_on_the_results": {"notes": ["In the calculated order, spins are opposed in all of the Fe1–Fe2 pairs at 3.90 Å and in all at 3.91 Å. An element's sites are numbered as they come in the structure. The real crystal's pattern can be another.", "Spin–orbit coupling is added to the collinear state by second variation. In r²SCAN the spin moments within atomic spheres are Fe1 3.75, Fe2 −3.82, O1 −0.05, O2 0.06 μB. This calculation leaves out the U, so its moments and gap differ from the ground state's. Without spin–orbit coupling, and on a rough k-mesh, the gap is about 1.6 eV.", "The spins come out lying in the plane at right angles to c. Along c they cost 0.105 meV per magnetic atom more, so K = −0.283 MJ/m³. In our tests on insulators semilocal functionals have missed by as much as this K, so which direction is easiest is in some doubt.", "In meV per magnetic atom, the energy along a less that along c is made of −0.095 from spin–orbit coupling in second variation and −0.009 from the dipolar fields between the atoms (without a sample's shape). Half the change in each element's spin–orbit energy is Bi −0.056, Fe −0.042, In −0.009, O +0.008. That splits what two elements cause together equally between them, and would add up to the first part if second order were exact.", "Orbital moments are means over a site's atoms, projected on orthogonalised (Löwdin) atomic orbitals, in second variation, and positive where parallel to the atom's spin.", "The dipolar part is summed over the spin density of the run without spin–orbit coupling. It leaves out each atom's field on itself, taking an atom to be all the points that lie nearest to it. With touching spheres as the atoms, it would be −0.006 meV per magnetic atom, in place of −0.009.", "In its projected form, r²SCAN sees the spin density only along the direction that is being tested, so a tilt of the spins away from that direction has no exchange field. Symmetry lets the spins cant when they lie along some of these directions. The projected form leaves out the energy of that canting, which can exceed the whole anisotropy, and reverse its sign. Second variation in the multicollinear form, which includes canting but can also give an ion a false anisotropy, above all one of spin ½, would make the whole energy along a less that along c −0.144 meV per magnetic atom, in place of −0.105.", "The finest k-mesh has 784 points, with a smearing of 0.05 eV. The directions are compared by their free energies at that smearing. The PAW data and the cutoff, of 594 eV, are the defaults of the DFT code."]}, "run_times": {"this_property": ["r²SCAN single point (10 atoms, 98 k-points, spin-polarised): 13 s on 4 vCPUs (Intel Xeon).", "NumPy and SciPy, dipolar sum over the spin density: 5 s on 4 vCPUs (Intel Xeon).", "r²SCAN single point with force-theorem magnetic anisotropy, continued from the converged state, 3 runs (10 atoms, 98 k-points, spin-polarised): from 39 s to 2.5 min (784-point k-mesh for the non-self-consistent bands) on 4 vCPUs (Intel Xeon), summing to 4.9 min.", "Together these used 21 vCPU-minutes."]}}